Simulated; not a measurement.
{"formula": "MnO2", "space_group": "R-3m", "property": "band gap", "method": {"name": "HSE06, without phonons or spin–orbit coupling", "program": "dft", "known_error": "In our tests on 44 magnetic insulators of 3d metals, HSE06 missed the measured gap, mostly an edge of absorption, by 0.7 eV on average, and was usually too wide."}, "notes": ["The least direct gap is taken within one spin.", "HSE06's band edges were sought on its k-mesh, at points where the ground state's bands lie at or near their edges, and where its own levels pointed to a narrower gap. So a place that symmetry doesn't fix is usually taken from those bands, and is only rough.", "Excitations within a partly filled d shell can absorb light far below this gap.", "Coordinates of k are in the reciprocal axes of the conventional cell.", "The remaining notes are on the crystal's structure and ground state.", "r²SCAN+U+rVV10 can choose the wrong magnetic order, or give one to a crystal that really has none."], "caution": "The crystal's structure or ground state is in some doubt; see the notes after the results.", "values": {"band_gap_eV": 3.29, "gap_type": "indirect", "valence_top_at": "near k = (0.11, 0.09, 0.22)", "conduction_bottom_at": "near k = (0, 0.3, 1.1)", "least_direct_gap_eV": 3.47, "least_direct_gap_at": "near k = (0, 0.27, 1.39)", "sizes_of_the_largest_moments_within_atomic_spheres_μB": {"Mn": 2.7}}, "measured": ["Measured on MnO2 (β): band gap 0.26 eV (thermal gap from intrinsic conduction, intrinsic conductivity vs temperature).", "Measured on MnO2 (pyrolusite, P42/mnm): band gap 0.25 eV.", "Measured on MnO2 (β, P42/mnm): band gap 0.26 eV.", "Measured on MnO2 (rutile, P42/mnm): ordered moment 2.34 μB (for Mn, neutron scattering)."], "structure": {"cell": {"a": 2.863, "c": 26.515}, "sites": [["Mn", "6c", 0, 0, 0.0835], ["O", "6c", 0, 0, 0.2142], ["O", "6c", 0, 0, 0.3811]], "relaxed_in": "r²SCAN+U+rVV10 (U = 1.7 eV on Mn)", "starting_structure": "a calculated one from the Open Quantum Materials Database"}, "ground_state": {"method": "r²SCAN+U+rVV10", "program": "dft", "energy_above_hull_meV_per_atom": 73, "band_gap_eV": 2.12, "magnetic_order": "ferromagnetic", "kind_of_order_is_decided_in_this_method": false}, "notes_on_the_results": {"notes": ["Both edges belong to the majority spin.", "The remaining notes are on the crystal's structure and ground state.", "The crystal's relaxation began in space group P-1 with 6 atoms in the primitive cell, and ended within 0.03 Å of the higher symmetry of space group R-3m.", "The crystal lies 73 meV per atom above another structure of this formula, a measured one (COD 1514234) in space group P4_2/mnm.", "The magnetic order is undecided, since the lowest states are too close to rank with confidence.", "The gap depends on the order: in r²SCAN+U+rVV10 and on the same k-points, another state, with opposed spins and no net moment, has a gap that is 0.14 eV wider."]}, "run_times": {"this_property": ["HSE06 single point with band energies, 2 runs (6 atoms, 112 k-points, spin-polarised): 12 s (bands at 1 k-point) and 16 s (bands at 10 k-points) on 16 vCPUs (Intel Xeon)."]}}